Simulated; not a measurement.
{"formula": "GdTm(PO4)2", "space_group": "I-4m2", "property": "band gap", "method": {"name": "HSE06, without phonons or spin–orbit coupling", "program": "our DFT code"}, "notes": ["The least direct gap is taken within one spin.", "Real 4f levels can lie within the gap, and absorb light below it.", "HSE06 with spin–orbit coupling isn't set up here for magnets.", "Coordinates of k are in the reciprocal axes of the conventional cell.", "The remaining notes are on the crystal's structure and ground state.", "Tm is calculated as trivalent, with its 4f electrons held in the core, so their moment and levels are left out. Its PAW file is pslibrary's, regenerated with an added f projector that was set by agreement with VASP.", "Tm's empty 4f level may really lie below the conduction band, and narrow the gap.", "r²SCAN can choose the wrong magnetic order, or give one to a crystal that really has none."], "caution": "The crystal's structure or ground state is in some doubt; see the notes after the results.", "values": {"band_gap_eV": 7.87, "gap_type": "indirect", "valence_top_at": "Γ", "conduction_bottom_at": "zone-boundary point k = (0.5, 0.5, 0)", "least_direct_gap_eV": 7.91, "least_direct_gap_at": "Γ", "band_gap_with_spin_orbit_eV": null}, "structure": {"cell": {"a": 6.898, "c": 6.022}, "sites": [["Gd", "2a", 0, 0, 0], ["Tm", "2c", 0, 0.5, 0.25], ["P", "2b", 0, 0, 0.5], ["P", "2d", 0, 0.5, 0.75], ["O", "8i", 0.1771, 0, 0.6568], ["O", "8i", 0.3274, 0, 0.0881]], "relaxed_in": "r²SCAN", "starting_structure": "a guess, made by putting other elements into another crystal's structure, and relaxing or resizing it with learned potentials"}, "ground_state": {"method": "r²SCAN", "program": "our DFT code", "energy_above_hull_meV_per_atom": 8, "band_gap_eV": 5.33, "magnetic_order_without_the_4f_moments_of_Tm": "ferromagnetic", "kind_of_order_is_decided_in_this_method": false}, "notes_on_the_results": {"notes": ["Both edges belong to the majority spin.", "The remaining notes are on the crystal's structure and ground state.", "The magnetic order is undecided, since the lowest states are too close to rank with confidence."], "on_the_method": {"known_error": "In our tests on 19 crystals other than halides to which it gave over 6 eV, HSE06 missed the measured gap, mostly an edge of absorption, by 0.65 eV on average, and was usually too narrow."}}, "run_times": {"this_property": ["Our DFT code, HSE06 single point with band energies (12 atoms, 32 k-points, bands at 3 k-points, spin-polarised): 51 s on 16 vCPUs (AMD EPYC)."]}}